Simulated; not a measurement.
{"formula": "CoPd6Zn", "space_group": "P4/mmm", "property": "magnetic ground state among collinear orders", "method": {"name": "r²SCAN", "program": "dft", "known_error": "On metals of V to Ni other than oxides and halides in our tests, it told rightly whether a magnet has a net moment or is an antiferromagnet in 82 of 96, made strong magnets' net moments 14% too large on average, and gave moments to 13 of 22 that have no magnetic order. Its competing phases and elements may have used any of our builds. Put on one zero, their energies agreed within 0.13 meV per atom in nine of ten, but about one magnetic run in fifty ended in another state."}, "notes": ["The moments are spins alone, and a site's is that within a sphere whose radius is about 0.4 of its atom's shortest bond.", "A label such as Pd1 counts that element's sites, in the structure's order.", "Moments that are too large can reverse the polarisation's sign, as they do in iron.", "r²SCAN puts the magnetic metals Cr, Fe and Co too low in energy beside many of their compounds, so one that has been made can seem unstable, most of all where that element is among its competing phases.", "In our tests r²SCAN made most magnetic metals' net moments too large, a few by over half. A weak moment can be several times too large, and even a large one may not be real."], "caution": "Some of these results are doubtful; see the notes after them.", "values": {"magnetic_order": "ferromagnetic", "kind_of_order_is_decided_in_this_method": true, "net_moment_μB_per_formula_unit": 3.45, "magnetisation_T": 0.35, "site_moments_μB": {"Co": 2.31, "Pd1": 0.31, "Pd2": 0.17, "Pd3": 0.23}, "spin_polarisation_at_fermi_level_percent": -38, "list_of_orders": [{"order": "parallel spins", "energy_meV_per_magnetic_atom": 0}, {"order": "spins opposed in none of the Co–Co pairs at 3.83 Å and half at 7.81 Å", "energy_meV_per_magnetic_atom": 20}, {"order": "spins opposed in none of the Co–Co pairs at 3.83 Å and all at 7.81 Å", "energy_meV_per_magnetic_atom": 31}, {"order": "spins opposed in half of the Co–Co pairs at 3.83 Å and none at 7.81 Å", "energy_meV_per_magnetic_atom": 41}, {"order": "spins opposed in all of the Co–Co pairs at 3.83 Å and none at 7.81 Å", "energy_meV_per_magnetic_atom": 42}]}, "structure": {"cell": {"a": 3.835, "c": 7.811}, "sites": [["Co", "1a", 0, 0, 0], ["Pd", "1c", 0.5, 0.5, 0], ["Pd", "1d", 0.5, 0.5, 0.5], ["Pd", "4i", 0, 0.5, 0.2471], ["Zn", "1b", 0, 0, 0.5]], "relaxed_in": "r²SCAN", "starting_structure": "a calculated one from the Alexandria database"}, "ground_state": {"method": "r²SCAN", "program": "dft", "energy_above_hull_meV_per_atom": 35}, "notes_on_the_results": {"notes": ["By their coarse meshes of k-points, the list's energies can be several meV off.", "The polarisation is averaged over about 0.1 eV, and is negative since it favours the minority spin.", "This is the lowest state found from nine collinear starts. The list's distances and energies, per Co, are from rougher runs with fewer k-points, on the structure relaxed from parallel spins. With the two compared states relaxed and with the full k-points, the best other state of short period (spins opposed in none of the pairs at 3.83 Å and all at 7.81 Å) lies 34 meV per Co higher. An order that turns over less often, as with two layers up and two down, or unevenly, as with one spin in four, lies closer to parallel spins, at +20 meV per Co in the rougher runs, but isn't counted as the best other state. The list leaves out further states, from +51 up."]}}